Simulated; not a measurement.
{"formula": "Na6O(SeO4)2", "space_group": "Fm-3m", "property": "Bader charges", "method": {"name": "r²SCAN, with Bader's analysis of the density", "program": "our DFT code", "known_error": "In our tests on over 100 crystals, our DFT code's and VASP's mean charges of an element differed by 0.01 e in the median, and by about 0.3 e at most, in perchlorates, where our DFT code's match a calculation with all the electrons."}, "notes": ["Sites are numbered by element in the order of the structure's list, and are given only where an element's atoms differ by 0.05 e or more.", "A Bader charge is not an oxidation state: in a salt it's usually smaller, and in an alloy it also counts how the atoms share the space.", "Our own script averages the atoms' charges, and gives any maximum of the density on a bond between two like atoms of a non-metal or metalloid to those atoms.", "The remaining notes are on the crystal's structure and ground state.", "The gap in r²SCAN is typically 20 to 30% too narrow, by our tests."], "caution": "The crystal's structure or ground state is in some doubt; see the notes after the results.", "values": {"mean_charges_e": {"Na": 0.88, "Se": 2.96, "O": -1.24}, "charges_of_unlike_sites_e": {"O1": -1.62, "O2": -1.19}, "mean_basin_volumes_Å3": {"Na": 9.1, "Se": 8.5, "O": 18.6}}, "structure": {"cell": {"a": 9.894}, "sites": [["Na", "24e", 0.2369, 0, 0], ["Se", "8c", 0.25, 0.25, 0.25], ["O", "4a", 0, 0, 0], ["O", "32f", 0.346, 0.346, 0.346]], "relaxed_in": "r²SCAN", "starting_structure": "a calculated one from the Open Quantum Materials Database"}, "ground_state": {"method": "r²SCAN", "program": "our DFT code", "energy_above_hull_meV_per_atom": 14, "magnetic_order": "none"}, "notes_on_the_results": {"notes": ["The remaining notes are on the crystal's structure and ground state.", "Another structure of this formula, one from the Materials Project in space group Pnma, lies 11 meV per atom below the crystal."]}, "run_times": {"this_property": ["Our DFT code, r²SCAN single point with Bader charges (17 atoms, 6×6×6 k-mesh): 17 s on 4 vCPUs (Intel Xeon)."]}}